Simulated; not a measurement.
{"title": "GeBr₂ leaving (*Ge)₂GeBr₂, on Ge(111), with one Br on each top Ge atom (after 1 HBr)", "sort": "desorption of a product", "process": "chemical etching, by neutral molecules or atoms in a vacuum, with no ions, light or solvent", "equation": "(*Ge)₂GeBr₂ → the surface without it + GeBr₂(g)", "notation": "A star marks an atom that is bound to the rest of the solid, a dot a dangling bond, and (g) one molecule or atom in the gas.", "surface": "Ge(111), with one Br on each top Ge atom. It was made from the H-ended face, with Br in place of each H. The surface had already been through (*Ge)₃GeBr + HBr(g) → (*Ge)₂GeBr₂ + *GeH. Each earlier step gave the lowest such product that a search found, whatever its barrier.", "series": [{"series": "A surface atom desorbs with its end groups (the atom's end groups: Br₂; the atom's bonds to the solid: 2; the earlier steps: 1 × HBr; what leaves with it: Br₂)", "what_changes": "the surface and its site", "here": "Ge(111), with one Br on each top Ge atom; site 1; (*Ge)₂GeBr₂"}, {"series": "A surface atom desorbs with its end groups (the surface: Ge(111), with one X on each top Ge atom; the site: 1; the atom's end groups: X₂; the atom's bonds to the solid: 2; the earlier steps: 1 × HX; what leaves with it: X₂)", "what_changes": "the halogen X", "here": "Br"}], "method": {"slab": "The slab was cut from the bulk crystal, with 3 bilayers and an H-capped back. The lowest bilayer and its H are held. For this record DFT relaxed all but the 27 held atoms of the slab's 74 (Ge₅₄H₁₀Br₁₀), in a periodic cell of 12.00 by 12.00 Å at 120° (1.25 nm²) that is 27.5 Å high. The cell's sides and the held atoms' places were set beforehand, with our DFT code, another plane-wave PAW code.", "dft": "Plane-wave PAW DFT in VASP 6.6.1, with a cutoff of 500 eV, a 2×2 mesh of k-points shifted from Γ by 0.5 and 0.5 of a step, Gaussian smearing of 0.01 eV and a dipole correction. Each gas is one molecule in a box, at the same cutoff. The PAW datasets are VASP's Br_GW, Ge_GW, Ge_d and H_GW, whose projectors are applied in real space on slabs. Of an element's two, the one with the d shell as valence is for its atoms in the bonds that the search named, those that leave, those bound to N, O or F before the step, and a gas's. Structures were converged on r²SCAN+rVV10's own forces, to 0.045 eV/Å unless a doubt says otherwise, by our optimiser, in which a learned potential only chooses the next point. Each energy is then a single point from a fresh start, with its total moment held at a whole number. Where a closed shell on a slab had orbitals that polarise easily, or a narrow gap, a start with opposed moments was tried too, and a triplet if that won, if the gap was narrow or, in r²SCAN+rVV10, if one atom had filled and empty levels close together. A molecule with a small gap was tried at other total moments. Other methods began from r²SCAN+rVV10's moments, and on a slab kept an open shell's total. The lowest state is given, and that search can miss a lower one. The values in HSE06-D3(BJ), rev-vdW-DF2 and RPBE are such single points on r²SCAN+rVV10's structures, and not those methods' own minima or saddles. RPBE has no dispersion term, so can put a state that dispersion binds, as it does a large adsorbed molecule, far too high. Short launches in RPBE start each run, seed its spins, and print the charges of r²SCAN+rVV10's orbitals, which they then hold still. Their energies and forces, of which VASP can warn, aren't used. HSE06's exact exchange is on VASP's coarser grid (PRECFOCK = Fast), which by an estimate puts about 1% of such cases off by 0.02 to 0.05 eV, or over 10% of a small value.", "search": "Paths were searched with the potential PET-MAD (PET-MAD-S 1.6, learned from r²SCAN without spin), with D3(BJ) added. From 2 choices of reacting atoms it relaxed 96 poses with the bonds half made, tried to climb from 3 of them to saddles, and drove the bonds from 10 other starts, and found 12 paths, repeats included. The choices were of these sorts: directly; with its two neighbours drawn together. 4 of the lowest paths were then tried in DFT. The record gives the lowest, preferring those without side reactions. Each saddle has a negative curvature in DFT, and was followed down on both sides. A lower path, or another reaction altogether, may exist. Beside those counts, a second search from 23 new starts, with another learned potential, offered DFT two further paths. The path that is given came from it. The lowest product was also sought by a second search, from new starts.", "zero_point_terms": "They are harmonic, from the vibrations of 11 atoms at and around the reacting bonds, with all the others held. DFT's are from central differences of 0.03 Å, which soften the turning of an X–H, so that a free H₂'s or HF's reads up to about 200i cm⁻¹. "}, "known_errors": ["Against seven measured activation energies of eliminations from silanes, halodisilanes and germanes in the gas, r²SCAN+rVV10 with zero-point terms was off by 0.18 eV on average (8%), and missed our mark on the changes between like reactions (0.28 eV off, or about 100% of their mean size). On those molecules ωB97M-V (7%) and CCSD(T) (5%) met our marks. Taking SiF₂, SiCl₂, GeCl₂ or GeBr₂ out of a whole dimer on a perfect (100) terrace needed about twice the energy that their measured desorption temperatures imply (2.1 eV or 93% more, for an assumed prefactor of 10¹⁴ per second), which missed our mark, so a real face probably loses them by another route. These checks, and any counts of repeated searches, are from calculations in our DFT code, another code. The quickest 26 of 28 steps that were searched afresh in both codes had the same sort of outcome, though in one a search found only a part of the path. Their r²SCAN+rVV10 barriers and other energies differed by a mean 0.018 eV (under 2%), and by at most 0.05 eV but for two reaction energies (0.13 and 0.28 eV), whose searches probably found different products. The other 2 weren't compared.", "In a random 44 steps with a whole barrier, a harder search from another seed moved that by a mean 0.04 eV (3%), and lowered no highest saddle by over 0.05 eV, but in two it found only a barrier 0.3 or 0.5 eV (5 or 48%) higher. Of eight with a partial or stray path, it lowered one by 1.05 eV (75% of those barriers' mean). Of 11 with no barrier, it gave a saddle in one. ", "Energies are electronic ones, extrapolated to no smearing, with no zero-point, thermal or entropy terms and no spin–orbit coupling. They hold for this slab and coverage, and the slab's size wasn't varied for this case.", "A surface that earlier steps prepared may not be in its lowest form. "], "doubts": ["Some of these results are doubtful; see the notes after them."], "reacting_bonds": {"mechanism_searched": "The reacting Ge atom and its Br₂ are drawn away from every atom that holds them.", "site_and_mechanism": "with its two neighbours drawn together", "bonds_to_break": ["Ge46–Ge37", "Ge46–Ge40"], "pairs_that_the_search_drew_together": ["Ge37–Ge40"]}, "outcome": "One saddle was found on the path. The step's largest rise is from the path's end to the products apart. The last earlier step costs about 1 eV or more in r²SCAN+rVV10, and the values here include the relief of any strain that it left.", "values": [{"quantity": "barrier", "definition": "The energy of the saddle less that of the surface before the step.", "eV": {"r²SCAN+rVV10": 0.33, "HSE06-D3(BJ)": 0.58, "rev-vdW-DF2": -0.12, "RPBE": -0.36}, "agreement": "The slab's 3 methods with dispersion disagree on the sign, and span 0.70 eV, or 212% of r²SCAN+rVV10's value. RPBE, without dispersion, has the opposite sign to r²SCAN+rVV10.", "zero_point_term_to_add_eV": {"r²SCAN+rVV10": -0.04}}, {"quantity": "reverse barrier", "definition": "The energy of the saddle less that of the path's end.", "eV": {"r²SCAN+rVV10": 0.42, "HSE06-D3(BJ)": 0.36, "rev-vdW-DF2": 0.57, "RPBE": 1.43}, "agreement": "The slab's 3 methods with dispersion span 0.21 eV, or 50% of r²SCAN+rVV10's value.", "zero_point_term_to_add_eV": {"r²SCAN+rVV10": 0.02}}, {"quantity": "largest rise", "definition": "Each method's own largest rise from one state to a later one, between the reactants and the products, among the states that it calculated. In r²SCAN+rVV10 it's from the path's end to the products apart.", "eV": {"r²SCAN+rVV10": 0.49, "HSE06-D3(BJ)": 0.93, "rev-vdW-DF2": 0.49, "RPBE": 0.0}, "agreement": "The slab's 3 methods with dispersion span 0.44 eV, or 90% of r²SCAN+rVV10's value.", "zero_point_term_to_add_eV": {"r²SCAN+rVV10": -0.01}}, {"quantity": "reaction energy", "definition": "The energy of the products apart less that of the surface before the step. It's negative where the step releases energy. The surface after is the lowest of 2 relaxed forms.", "eV": {"r²SCAN+rVV10": 0.4, "HSE06-D3(BJ)": 0.93, "rev-vdW-DF2": -0.2, "RPBE": -2.03}, "agreement": "The slab's 3 methods with dispersion disagree on the sign, and span 1.13 eV, or 282% of r²SCAN+rVV10's value. RPBE, without dispersion, has the opposite sign to r²SCAN+rVV10.", "zero_point_term_to_add_eV": {"r²SCAN+rVV10": -0.07}}, {"quantity": "reaction energy before anything leaves", "definition": "The energy of the path's end less that of the surface before the step.", "eV": {"r²SCAN+rVV10": -0.09, "HSE06-D3(BJ)": 0.23, "rev-vdW-DF2": -0.69, "RPBE": -1.79}, "agreement": "The slab's 3 methods with dispersion disagree on the sign, and span 0.92 eV. RPBE, without dispersion, has the same sign as r²SCAN+rVV10.", "zero_point_term_to_add_eV": {"r²SCAN+rVV10": -0.06}}, {"quantity": "desorption energy of what leaves", "definition": "The energy of the products apart less that of the path's end. It includes the surface's relaxation afterwards, and no barrier to it was searched for.", "eV": {"r²SCAN+rVV10": 0.49, "HSE06-D3(BJ)": 0.7, "rev-vdW-DF2": 0.49, "RPBE": -0.24}, "agreement": "The slab's 3 methods with dispersion agree on the sign, and span 0.21 eV, or 43% of r²SCAN+rVV10's value. RPBE, without dispersion, has the opposite sign to r²SCAN+rVV10.", "zero_point_term_to_add_eV": {"r²SCAN+rVV10": -0.01}}], "rate_constants": {"about": "log₁₀ of rates in s⁻¹ over one saddle at one site, by harmonic transition-state theory. Each takes its method's energies, and r²SCAN+rVV10's quantum vibrations of the atoms that the zero-point terms cover, with those under 50 cm⁻¹ raised to that. The spread is that of the methods with dispersion. It isn't the whole error, since tunnelling, other paths, anharmonic motion and the other atoms' entropy are left out. None is given where a barrier is too low for the theory, or from a molecule that the method binds by under 3kT. They haven't been checked against measurements, and aren't rates of growth or etching.", "tables": [{"of": "From the surface before the step over the saddle. Another stretch of the step rises by more than this barrier, so the whole step can be slower.", "rates": [{"celsius": 25, "log10_per_second": {"r²SCAN+rVV10": 8.2, "HSE06-D3(BJ)": 3.9, "rev-vdW-DF2": null, "RPBE": null}}, {"celsius": 250, "log10_per_second": {"r²SCAN+rVV10": 10.6, "HSE06-D3(BJ)": 8.1, "rev-vdW-DF2": null, "RPBE": null}}, {"celsius": 600, "log10_per_second": {"r²SCAN+rVV10": 11.8, "HSE06-D3(BJ)": 10.3, "rev-vdW-DF2": null, "RPBE": null}}]}, {"of": "Backwards from the path's end over the saddle.", "rates": [{"celsius": 25, "log10_per_second": {"r²SCAN+rVV10": 3.7, "HSE06-D3(BJ)": 4.8, "rev-vdW-DF2": 1.2, "RPBE": null}, "spread_in_decades": 3.6}, {"celsius": 250, "log10_per_second": {"r²SCAN+rVV10": 6.8, "HSE06-D3(BJ)": 7.4, "rev-vdW-DF2": 5.3, "RPBE": null}, "spread_in_decades": 2.1}, {"celsius": 600, "log10_per_second": {"r²SCAN+rVV10": 8.4, "HSE06-D3(BJ)": 8.8, "rev-vdW-DF2": 7.5, "RPBE": null}, "spread_in_decades": 1.3}]}]}, "notes": ["A separate search over sites and conformers found no product of this equation alone that lies more than 0.05 eV below this path's."], "states": {"about": "All of these are r²SCAN+rVV10's, unless a key names another method. An atom's number is its place in the cell, and a bonded neighbour is any atom within about 1.3 times the sum of the covalent radii, which at a saddle can be a mere contact. Energies count from the surface before the step, with any arriving gas far away. An imaginary wavenumber is from DFT's curvature along a direction that the optimiser's model gave, so its size is roughly a lower limit. A slab's gap and edges are those of the whole thin slab at its k-points, surface states and underside included, so they aren't the material's own. Those points omit Γ, so they can overstate even the slab's gap, and serve only to compare states. Where a molecule has no bound empty level, its LUMO is a state of its box. The dipole is the whole cell's, and is positive where its positive end is on top. Bader's charges are left out where their basins were doubtful, and on a slab with covalent bonds between like atoms, where their signs can mislead. Hirshfeld's are on another scale, and are usually several times smaller. ", "in_order": [{"state": "the surface before the step", "is": "a minimum", "energy_eV": 0.0, "lengths_Å": {"Ge46–Ge37": 2.49, "Ge46–Ge40": 2.49, "Ge37–Ge40": 3.99}, "bonded_neighbours_Å": {"Ge37": "Ge52 2.43, Ge47 2.43, Ge46 2.49, Ge28 2.50", "Ge40": "Ge50 2.43, Ge49 2.44, Ge46 2.49, Ge31 2.50", "Ge46": "Br73 2.29, Br64 2.31, Ge40 2.49, Ge37 2.49"}, "hirshfeld_charges_e": {"Ge37": 0.0, "Ge40": 0.0, "Ge46": 0.16}, "gap_eV": {"r²SCAN+rVV10": 1.31, "HSE06-D3(BJ)": 1.69}, "band_edges_from_the_vacuum_eV": {"r²SCAN+rVV10": {"highest_filled": -5.82, "lowest_empty": -4.51}, "HSE06-D3(BJ)": {"highest_filled": -6.08, "lowest_empty": -4.39}}, "dipole_e_Å": -0.86}, {"state": "the path's start", "is": "a minimum", "energy_eV": 0.0, "lengths_Å": {"Ge46–Ge37": 2.48, "Ge46–Ge40": 2.48, "Ge37–Ge40": 4.0}}, {"state": "the saddle", "is": "a saddle", "energy_eV": 0.33, "lengths_Å": {"Ge46–Ge37": 2.97, "Ge46–Ge40": 2.99, "Ge37–Ge40": 3.77}, "bonded_neighbours_Å": {"Ge37": "Ge47 2.44, Ge52 2.44, Ge28 2.51, Ge46 2.97", "Ge40": "Ge50 2.44, Ge49 2.44, Ge31 2.51, Ge46 2.99", "Ge46": "Br73 2.34, Br64 2.39, Ge37 2.97, Ge40 2.99"}, "hirshfeld_charges_e": {"Ge37": 0.01, "Ge40": 0.01, "Ge46": 0.21}, "gap_eV": {"r²SCAN+rVV10": 0.33, "HSE06-D3(BJ)": 0.51}, "dipole_e_Å": -0.95}, {"state": "the path's end", "is": "a minimum", "energy_eV": -0.09, "lengths_Å": {"Ge46–Ge37": 4.6, "Ge46–Ge40": 4.42, "Ge37–Ge40": 3.18}, "bonded_neighbours_Å": {"Ge37": "Ge47 2.45, Ge28 2.47, Ge52 2.56", "Ge40": "Ge50 2.45, Ge31 2.46, Ge49 2.54", "Ge46": "Br64 2.35, Br73 2.35"}, "hirshfeld_charges_e": {"Ge37": 0.01, "Ge40": 0.03, "Ge46": 0.25}, "gap_eV": {"r²SCAN+rVV10": 0.33, "HSE06-D3(BJ)": 0.49}, "dipole_e_Å": -1.19}, {"state": "the surface after the step", "is": "a minimum", "lengths_Å": {"Ge37–Ge40": 3.19}, "bonded_neighbours_Å": {"Ge37": "Ge47 2.45, Ge28 2.47, Ge52 2.56", "Ge40": "Ge50 2.45, Ge31 2.46, Ge49 2.54"}, "hirshfeld_charges_e": {"Ge37": 0.02, "Ge40": 0.03}, "gap_eV": {"r²SCAN+rVV10": 0.35, "HSE06-D3(BJ)": 0.51}, "band_edges_from_the_vacuum_eV": {"r²SCAN+rVV10": {"highest_filled": -5.93, "lowest_empty": -5.59}, "HSE06-D3(BJ)": {"highest_filled": -6.13, "lowest_empty": -5.62}}, "dipole_e_Å": -0.87}, {"state": "the leaving gas", "is": "a molecule of GeBr₂", "bonded_neighbours_Å": {"Ge46": "Br64 2.34, Br73 2.34"}, "hirshfeld_charges_e": {"Ge46": 0.31}, "homo_lumo_gap_eV": {"r²SCAN+rVV10": 3.19, "HSE06-D3(BJ)": 3.88}}]}, "structures": {"about": "Positions in Å of the reacting groups and the atoms that hold them, with the vacuum along +z. The minima and saddles are r²SCAN+rVV10's. The slab is periodic in its plane, so two bonded atoms may be printed a cell apart.", "the path's start": "Ge28 2.05 8.06 11.70; Ge31 5.95 8.06 11.70; Ge37 2.01 8.19 14.20; Ge40 6.01 8.20 14.19; Ge46 4.01 7.69 15.58; Ge47 1.92 10.54 14.82; Ge49 8.01 7.00 14.90; Ge50 6.11 10.55 14.83; Ge52 0.01 6.99 14.90; Br64 4.01 8.91 17.54; Br73 4.01 5.76 16.80", "the saddle": "Ge28 2.05 8.05 11.74; Ge31 5.95 8.05 11.74; Ge37 2.11 8.10 14.25; Ge40 5.88 8.09 14.24; Ge46 3.98 7.94 16.55; Ge47 1.97 10.48 14.72; Ge49 7.97 7.00 14.89; Ge50 6.03 10.48 14.74; Ge52 0.03 7.00 14.89; Br64 3.96 8.37 18.90; Br73 4.01 5.65 17.02", "the path's end": "Ge28 2.03 8.09 11.67; Ge31 5.96 8.10 11.67; Ge37 2.44 8.01 14.11; Ge40 5.62 8.06 14.11; Ge46 4.30 7.50 18.29; Ge47 2.08 10.33 14.81; Ge49 7.79 6.96 14.86; Ge50 5.95 10.39 14.81; Ge52 0.23 6.95 14.85; Br64 4.54 9.04 20.04; Br73 3.90 5.58 19.59"}, "notes_on_the_results": {"doubts": ["The layer is crowded, with a Br of the reacting atom 3.18 Å from another atom's, and the energies include that strain or its relief."]}, "run_times": ["r²SCAN+rVV10 relaxation in VASP, with the learned potential PET-MAD choosing the steps (72 atoms): 897 s on 16 vCPUs (AMD EPYC).", "r²SCAN+rVV10 single point in VASP, after a rough start in RPBE, 12 runs (71 to 74 atoms): 368 to 3,186 s each on 32 vCPUs (AMD EPYC, Intel Xeon).", "search for the lowest product with the learned potential PET-MAD and D3(BJ), 2 runs (74 atoms): 92 to 192 s each on 16 vCPUs (AMD EPYC).", "r²SCAN+rVV10 relaxation in VASP, with the learned potential PET-MAD choosing the steps, 8 runs (71 to 74 atoms): 390 to 2,858 s each on 32 vCPUs (AMD EPYC, Intel Xeon).", "r²SCAN+rVV10 relaxation of a molecule in VASP, with the learned potential PET-MAD choosing the steps, 2 runs (2 to 3 atoms): 61 to 124 s each on 8 vCPUs (AMD EPYC).", "r²SCAN+rVV10 single point of a molecule in VASP, after a rough start in RPBE, 2 runs (2 to 3 atoms): 95 to 202 s each on 8 vCPUs (AMD EPYC).", "relaxations with the learned potential PET-MAD and D3(BJ) (74 atoms): 134 s on 8 vCPUs (AMD EPYC).", "search for the step's paths with the learned potential PET-MAD and D3(BJ) (74 atoms): 682 s on 16 vCPUs (AMD EPYC).", "starts for a second search with the learned potential PET-MAD and D3(BJ) (74 atoms): 141 s on 8 vCPUs (AMD EPYC).", "searches for saddles and their ends with a learned potential, and not DFT (74 atoms): 4 s on one shared H100.", "single points on a second search's paths with the learned potential PET-MAD and D3(BJ) (74 atoms): 43 s on 4 vCPUs (Intel Xeon).", "r²SCAN+rVV10 search for saddles and their ends in VASP, with the learned potential PET-MAD choosing the steps (74 atoms): 8,126 s on 32 vCPUs (Intel Xeon).", "first guesses at the step's saddles with the learned potential PET-MAD and D3(BJ) (74 atoms): 123 s on 16 vCPUs (AMD EPYC).", "relaxations with a learned potential, and not DFT (71 atoms): 7 s on one shared H100.", "checks of the proposed structures with the learned potential PET-MAD and D3(BJ) (74 atoms): 17 s on 8 vCPUs (Intel Xeon).", "rev-vdW-DF2 single point of a molecule in VASP, after a rough start in RPBE (3 atoms): 153 s on 8 vCPUs (Intel Xeon).", "RPBE single point of a molecule in VASP, after a rough start in RPBE (3 atoms): 74 s on 8 vCPUs (Intel Xeon).", "HSE06-D3(BJ) single point of a molecule in VASP, after a rough start in RPBE (3 atoms): 97 s on 8 vCPUs (Intel Xeon).", "rev-vdW-DF2 single point in VASP, after a rough start in RPBE, 4 runs (71 to 74 atoms): 272 to 3,031 s each on 16 vCPUs (AMD EPYC, Intel Xeon).", "RPBE single point in VASP, after a rough start in RPBE, 4 runs (71 to 74 atoms): 224 to 1,015 s each on 16 vCPUs (AMD EPYC, Intel Xeon).", "HSE06-D3(BJ) single point in VASP, after a rough start in RPBE, 4 runs (71 to 74 atoms): 1,628 to 8,286 s each on 32 vCPUs (AMD EPYC, Intel Xeon).", "r²SCAN+rVV10 force constants by finite differences in VASP, 4 runs (71 to 74 atoms): 7,549 to 13,151 s each on 32 vCPUs (AMD EPYC, Intel Xeon).", "r²SCAN+rVV10 force constants by finite differences in VASP (3 atoms): 713 s on 8 vCPUs (Intel Xeon)."]}